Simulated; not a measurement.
{"formula": "RbKCdCl4", "space_group": "I4mm", "property": "relaxed structure and formation energy", "method": {"name": "r²SCAN+rVV10", "program": "dft"}, "notes": ["A learned potential took the relaxation's first steps, and DFT finished it. No distortion of lower symmetry was looked for, except any that an order of spins or orbitals brings, so the crystal may be unstable against one.", "The hull is built from a list of measured and predicted phases of these elements, in the same method. Most of those were relaxed by a learned potential and then loosely by DFT, which in a few left the potential's cell as it was.", "A label such as Cl1 counts that element's sites, in the structure's order.", "The formation energy is relative to bcc Rb, bcc K, hcp Cd and Cl₂ molecules.", "Our list of phases has no other structure of this formula, so none was compared.", "The gap of a halide in r²SCAN+rVV10 is typically 25 to 35% too narrow, by our tests."], "values": {"formation_energy_eV_per_atom": -1.928, "energy_above_hull_meV_per_atom": 37, "cohesive_energy_eV_per_atom": 3.12, "band_gap_eV": 3.89, "gap_is_direct": false, "least_direct_gap_eV": 4.28, "density_g_per_cm3": 2.99, "volume_Å3_per_atom": 30.06, "magnetic_order": "none", "dimensions_of_bonding": 3, "is_polar": true, "nearest_neighbours_Å": {"Cd–Cl": 2.58, "K–Cl": 3.11, "Rb–Cl": 3.14}, "neighbours": {"Rb": "9 Cl (1 at 3.14, 4 at 3.42 and 4 at 3.67 Å)", "K": "9 Cl (1 at 3.11, 4 at 3.35 and 4 at 3.67 Å)", "Cd": "6 Cl (4 at 2.58, 1 at 2.59 and 1 at 2.60 Å) [CdCl₆ octahedron]", "Cl1": "1 Cd at 2.60 Å, 1 K at 3.11 Å and 4 Rb at 3.67 Å", "Cl2": "1 Cd at 2.59 Å, 1 Rb at 3.14 Å and 4 K at 3.67 Å", "Cl3": "2 Cd at 2.58 Å (177° apart), 2 K at 3.35 Å and 2 Rb at 3.42 Å"}, "lowest_mixture_of_other_formulas": [{"formula": "Rb3KCdCl6", "space_group": "R-3c", "share_of_atoms": 0.524, "formation_energy_eV_per_atom": -2.099, "structure_is_from": "the Materials Project"}, {"formula": "KCdCl3", "space_group": "Pnma", "share_of_atoms": 0.476, "formation_energy_eV_per_atom": -1.818, "structure_is_from": "the Materials Project"}], "energy_above_that_mixture_meV_per_atom": 37}, "structure": {"cell": {"a": 5.157, "c": 15.826}, "sites": [["Rb", "2a", 0, 0, 0], ["K", "2a", 0, 0, 0.2773], ["Cd", "2a", 0, 0, 0.6378], ["Cl", "2a", 0, 0, 0.4737], ["Cl", "2a", 0, 0, 0.8015], ["Cl", "4b", 0, 0.5, 0.1418]], "relaxed_in": "r²SCAN+rVV10", "before_relaxation": {"source": "a calculated one from the Alexandria database", "space_group": "I4mm", "cell": {"a": 5.289, "c": 16.034}, "sites": [["Rb", "2a", 0, 0, 0], ["K", "2a", 0, 0, 0.2784], ["Cd", "2a", 0, 0, 0.6395], ["Cl", "2a", 0, 0, 0.4765], ["Cl", "2a", 0, 0, 0.8009], ["Cl", "4b", 0, 0.5, 0.1421]]}}, "notes_on_the_results": {"notes": ["Through its 6 Cl, Cd shares corners with 4 Cd (Cd–Cl–Cd 177°). That count leaves out Rb and K.", "No moments survive from a start with parallel spins.", "The band gap is indirect, from the zone-boundary point k = (0.5, 0.5, 0.5) to Γ. The least direct gap lies at Γ. Here k is in the reciprocal axes of the conventional cell."], "on_the_method": {"known_error": "On compounds with a large volume per atom in our tests, it missed measured formation enthalpies by 0.06 eV per atom and volumes by 1.7% on average. Its competing phases and elements may have used any of our builds. Put on one zero, their energies agreed within 0.13 meV per atom in nine of ten, but about one magnetic run in fifty ended in another state."}}, "run_times": {"relaxation_and_ground_state": ["The learned potential PET-MAD, first guess at the structure, which DFT may not use (7 atoms): 14 s on 4 vCPUs (AMD EPYC).", "r²SCAN+rVV10 single point, 2 runs (7 atoms): 15 s (36 k-points, spin-polarised) and 23 s (200 k-points) on 4 vCPUs (Intel Xeon).", "r²SCAN+rVV10 relaxation (7 atoms, 36 k-points, 5 steps): 17 s on 4 vCPUs (Intel Xeon).", "r²SCAN+rVV10 single point with band energies, 5 runs (7 atoms, 75 k-points): from 8 s (bands at 4 k-points) to 18 s (bands at 15 k-points) on 4 vCPUs (Intel Xeon), summing to 73 s.", "Together these used 9.5 vCPU-minutes."]}}